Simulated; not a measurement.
{"formula": "La2ThS5", "space_group": "Pnma", "property": "electronic permittivity and Born charges", "method": {"name": "HSE06 perturbation theory, with the ions held, on the structure from r²SCAN", "program": "dft", "known_error": "In our tests of HSE06 on 19 crystals without moments, the electronic permittivity was typically 2% from the measured one, and at worst 35% too low."}, "notes": ["The indices and the reflectance, at normal incidence, hold well below the gap and above the vibrations, and the polarisability is by Clausius and Mossotti's relation. A single permittivity is a mean over directions, and the single index and the reflectance follow from the mean electronic permittivity. The principal indices are listed lowest first, and the birefringence is their spread.", "Tensors have x along a and y in the plane of a and b, and a Born tensor is that of the atom at its site's listed position, with a row for each direction of the field. An element's sites are numbered in the structure's order.", "The structure's stability wasn't tested in HSE06.", "The values leave out spin–orbit coupling.", "The remaining notes are on the crystal's structure and ground state.", "The gap in r²SCAN is typically 20 to 30% too narrow, by our tests."], "caution": "Some of these results are doubtful; see the notes after them.", "values": {"electronic_permittivity": 6.73, "refractive_index": 2.59, "principal_refractive_indices": [2.577, 2.601, 2.604], "birefringence": 0.027, "reflectance_below_the_gap": 0.197, "electronic_polarisability_Å3_per_formula_unit": 30.6, "electronic_permittivity_tensor": [[6.77, 0, 0], [0, 6.78, 0], [0, 0, 6.64]], "born_charges_e": [{"site": "La", "mean": 4.17, "tensor": [[4.12, 0.09, 0.28], [-0.1, 4.24, -0.24], [0.16, -0.29, 4.14]]}, {"site": "Th", "mean": 5.22, "tensor": [[5.3, 0, 0.17], [0, 5.63, 0], [-0.19, 0, 4.75]]}, {"site": "S1", "mean": -2.71, "tensor": [[-3.03, 0, -0.06], [0, -2.8, 0], [0.01, 0, -2.29]]}, {"site": "S2", "mean": -2.72, "tensor": [[-2.45, 0, 0.19], [0, -2.75, 0], [0.29, 0, -2.97]]}, {"site": "S3", "mean": -2.77, "tensor": [[-2.82, 0, 0.18], [0, -2.87, 0], [-0.09, 0, -2.61]]}, {"site": "S4", "mean": -2.68, "tensor": [[-2.62, 0.06, -0.55], [0.04, -2.85, 0.45], [-0.43, 0.35, -2.58]]}]}, "structure": {"cell": {"a": 12.184, "b": 8.385, "c": 7.647}, "sites": [["La", "8d", 0.1767, 0.001, 0.0227], ["Th", "4c", 0.0087, 0.25, 0.5721], ["S", "4c", 0.0022, 0.25, 0.9549], ["S", "4c", 0.1878, 0.25, 0.3324], ["S", "4c", 0.2847, 0.25, 0.8045], ["S", "8d", 0.0974, 0.5403, 0.6625]], "relaxed_in": "r²SCAN", "starting_structure": "a calculated one from the Materials Project"}, "ground_state": {"method": "r²SCAN", "program": "dft", "energy_above_hull_meV_per_atom": 0, "magnetic_order": "none"}, "notes_on_the_results": {"notes": ["Those differ slightly, which adds to the error of any difference between the runs, and can by itself fail a check.", "The field's k-mesh was a little too coarse. So HSE06's response is corrected by two thirds of the change that r²SCAN shows from that mesh to a converged one, since HSE06's electronic permittivity changed by about that share in our tests. Uncorrected, the mean electronic permittivity is 6.61."]}, "run_times": {"this_property": ["HSE06 single point (32 atoms, 8 k-points): 68 s on 16 vCPUs (Intel Xeon).", "HSE06 DFPT permittivity and Born charges with their ground state (32 atoms, 8 k-points): 29 min on 32 vCPUs (Intel Xeon).", "r²SCAN DFPT permittivity and Born charges with their ground state (32 atoms, 8 k-points): 5.3 min on 16 vCPUs (Intel Xeon).", "r²SCAN DFPT permittivity and Born charges with their ground state (32 atoms, 24 k-points, further k-points of its own for the field's response): 3.1 min on 16 vCPUs (Intel Xeon).", "Together these used 18 vCPU-hours."]}}